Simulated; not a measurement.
{"formula": "C8H14ClN3O4S", "space_group": "P2_1", "property": "relaxed structure and formation energy", "method": {"name": "r²SCAN+rVV10", "program": "dft", "known_error": "On molecular and organic crystals with hydrogen in our tests, none with a Hubbard U, it put 14 formation energies 0.1 eV per atom below their measured enthalpies, and made volumes 5% too small, on average. Its competing phases and elements may have used any of our builds. Put on one zero, their energies agreed within 0.13 meV per atom in nine of ten, but about one magnetic run in fifty ended in another state."}, "notes": ["The hull is built from a list of measured and predicted phases of these elements, in the same method. Most of those were relaxed by a learned potential and then loosely by DFT, which in a few left the potential's cell as it was.", "The formation energy leaves out zero-point energy, which matters with so much hydrogen, and in our tests those of compounds rich in N–H bonds lay 0.06 to 0.19 eV per atom below their measured enthalpies.", "The cohesive energy is relative to free atoms, and not to free molecules.", "An organic compound can lie far above the hull and still keep, since its bonds change only over high barriers.", "The groups are judged by their atoms' distances, and leave out bonds to metals.", "A label such as C1 counts that element's sites, in the structure's order.", "The formation energy is relative to graphite, H₂ molecules, O₂ molecules, N₂ molecules, orthorhombic S₈ and Cl₂ molecules.", "Our list of phases has no other structure of this formula, so none was compared.", "In a crystal of molecules, the gap in r²SCAN+rVV10 was typically 35 to 45% narrower than by G₀W₀ in our tests."], "structure": {"cell": {"a": 5.172, "b": 16.975, "c": 6.721, "beta": 98.8}, "sites": [["C", "2a", 0.0294, 0, 0.316], ["C", "2a", 0.087, 0.745, 0.4666], ["C", "2a", 0.1571, 0.9933, 0.5327], ["C", "2a", 0.1991, 0.6653, 0.1932], ["C", "2a", 0.3001, 0.7125, 0.597], ["C", "2a", 0.418, 0.0792, 0.7619], ["C", "2a", 0.451, 0.6581, 0.5213], ["C", "2a", 0.4555, 0.499, 0.1923], ["H", "2a", -0.0079, 0.94, 0.2574], ["H", "2a", 0.045, 0.3207, 0.3345], ["H", "2a", 0.0323, 0.9585, 0.6165], ["H", "2a", 0.07, 0.0795, 0.1165], ["H", "2a", 0.1092, 0.2422, 0.8231], ["H", "2a", 0.1615, 0.5282, 0.6859], ["H", "2a", 0.1363, 0.3566, 0.0383], ["H", "2a", 0.1684, 0.8555, 0.9681], ["H", "2a", 0.2279, 0.3165, 0.5814], ["H", "2a", 0.2458, 0.5025, 0.1417], ["H", "2a", 0.3396, 0.73, 0.7533], ["H", "2a", 0.3759, 0.1073, 0.8996], ["H", "2a", 0.3857, 0.1292, 0.3871], ["H", "2a", 0.451, 0.9695, 0.9223], ["O", "2a", 0.0041, 0.872, 0.8872], ["O", "2a", 0.1525, 0.645, 0.0162], ["O", "2a", 0.1856, 0.0426, 0.1978], ["O", "2a", 0.1876, 0.0703, 0.6262], ["N", "2a", 0.048, 0.7195, 0.2725], ["N", "2a", 0.0755, 0.2973, 0.4784], ["N", "2a", 0.4051, 0.6352, 0.3253], ["S", "2a", 0.4799, 0.9484, 0.5687], ["Cl", "2a", 0.4532, 0.3136, 0.8983]], "relaxed_in": "r²SCAN+rVV10", "before_relaxation": {"source": "a measured one from the Crystallography Open Database", "space_group": "P2_1", "cell": {"a": 5.255, "b": 17.194, "c": 6.821, "beta": 98.77}, "sites": [["C", "2a", 0.0446, 0, 0.3196], ["C", "2a", 0.0829, 0.7426, 0.4607], ["C", "2a", 0.1735, 0.9928, 0.5318], ["C", "2a", 0.1951, 0.6628, 0.1925], ["C", "2a", 0.2916, 0.7101, 0.59], ["C", "2a", 0.4317, 0.0767, 0.7605], ["C", "2a", 0.4401, 0.6564, 0.5187], ["C", "2a", 0.4437, 0.4973, 0.2006], ["H", "2a", 0.0144, 0.9484, 0.2631], ["H", "2a", 0.056, 0.3102, 0.358], ["H", "2a", 0.0641, 0.9608, 0.6037], ["H", "2a", 0.093, 0.0782, 0.132], ["H", "2a", 0.109, 0.2422, 0.804], ["H", "2a", 0.1212, 0.5252, 0.6836], ["H", "2a", 0.124, 0.3542, 0.057], ["H", "2a", 0.16, 0.8512, 0.953], ["H", "2a", 0.225, 0.3042, 0.569], ["H", "2a", 0.26, 0.5021, 0.1568], ["H", "2a", 0.3259, 0.7255, 0.7221], ["H", "2a", 0.3904, 0.0976, 0.8855], ["H", "2a", 0.4234, 0.1346, 0.3962], ["H", "2a", 0.4799, 0.969, 0.8988], ["O", "2a", 0.0098, 0.8661, 0.8817], ["O", "2a", 0.149, 0.6422, 0.0182], ["O", "2a", 0.1955, 0.0434, 0.2025], ["O", "2a", 0.2023, 0.0687, 0.6252], ["N", "2a", 0.0452, 0.7172, 0.2693], ["N", "2a", 0.0766, 0.2946, 0.4874], ["N", "2a", 0.3958, 0.6328, 0.3238], ["S", "2a", 0.4914, 0.9495, 0.5617], ["Cl", "2a", 0.4472, 0.3099, 0.9024]]}}, "values": {"formation_energy_eV_per_atom": -0.422, "energy_above_hull_meV_per_atom": 186, "cohesive_energy_eV_per_atom": 4.44, "band_gap_eV": 3.23, "gap_is_direct": true, "least_direct_gap_eV": 3.23, "density_g_per_cm3": 1.62, "volume_Å3_per_atom": 9.41, "magnetic_order": "none", "covalent_groups_of_non_metals_per_formula_unit": {"C8H12N3O3S": 1, "H2O": 1}, "dimensions_of_bonding": 0, "is_polar": true, "nearest_neighbours_Å": {"H–O": 0.97, "H–N": 1.02, "C–H": 1.08, "C–O": 1.23, "C–N": 1.31, "C–S": 1.81, "H–Cl": 2.14}, "neighbours": {"C1": "2 H at 1.10 Å (107° apart), 1 O at 1.42 Å and 1 C at 1.51 Å (O–C–C 112°)", "C2": "2 N at 1.31 and 1.36 Å and 1 C at 1.41 Å", "C3": "1 H at 1.09 Å, 1 O at 1.45 Å, 1 C at 1.51 Å (O–C–C 111°) and 1 S at 1.82 Å", "C4": "1 O at 1.23 Å and 2 N at 1.37 and 1.38 Å", "C5": "1 H at 1.08 Å and 2 C at 1.36 and 1.41 Å (C–C–C 118°)", "C6": "1 H at 1.09 Å, 1 O at 1.39 Å, 1 N at 1.50 Å and 1 C at 1.52 Å", "C7": "1 H at 1.08 Å, 1 C at 1.36 Å and 1 N at 1.36 Å (C–C–N 122°)", "C8": "2 H at 1.09 Å (109° apart), 1 C at 1.52 Å and 1 S at 1.81 Å (C–C–S 103°)", "H1, H3, H6, H10, H11, H12, H13 and H14": "1 C at 1.08 to 1.10 Å", "H2": "1 N at 1.04 Å, facing 1 O at 1.71 Å (N–H···O 172°)", "H4": "1 O at 0.97 Å, facing 1 O at 1.74 Å (O–H···O 176°)", "H5": "1 N at 1.03 Å, facing 1 Cl at 2.15 Å (N–H···Cl 155°)", "H7 and H8": "1 O at 0.98 Å, facing 1 Cl at 2.14 to 2.15 Å (O–H···Cl 171 to 174°)", "H9": "1 N at 1.02 Å, facing 1 Cl at 2.27 Å (N–H···Cl 150°)", "O1": "2 H at 0.98 Å (107° apart)", "O2": "1 C at 1.23 Å", "O3": "1 H at 0.97 Å and 1 C at 1.42 Å", "O4": "2 C at 1.39 and 1.45 Å (114° apart)", "N1": "1 H at 1.03 Å and 2 C at 1.36 and 1.37 Å (C–N–C 125°)", "N2": "2 H at 1.02 and 1.04 Å (120° apart) and 1 C at 1.31 Å", "N3": "3 C (1 at 1.36, 1 at 1.38 and 1 at 1.50 Å)", "S": "2 C at 1.81 and 1.82 Å (88° apart)", "Cl": "3 H (1 at 2.14 and 2 at 2.15 Å)"}, "lowest_mixture_of_other_formulas": [{"formula": "(NH4)2CO3·H2O", "space_group": "Pnma", "share_of_atoms": 0.274, "formation_energy_eV_per_atom": -0.855, "structure_is_from": "OQMD"}, {"formula": "C", "share_of_atoms": 0.242}, {"formula": "NH4Cl", "space_group": "P-43m", "share_of_atoms": 0.194, "formation_energy_eV_per_atom": -0.706, "structure_is_from": "the Materials Project"}, {"formula": "(NH4)2SO4", "space_group": "Pna2_1", "share_of_atoms": 0.181, "formation_energy_eV_per_atom": -0.92, "structure_is_from": "the Materials Project"}, {"formula": "(NH4)2S5", "space_group": "P2_1/c", "share_of_atoms": 0.06, "formation_energy_eV_per_atom": -0.3, "structure_is_from": "the Materials Project"}, {"formula": "H2O", "space_group": "R-3", "share_of_atoms": 0.048, "formation_energy_eV_per_atom": -1.067, "structure_is_from": "the Materials Project"}], "energy_above_that_mixture_meV_per_atom": 186}, "measured": ["Measured at 150 K: a = 5.255 Å, b = 17.194 Å, c = 6.821 Å and β = 98.77° (Ellena et al., CrystEngComm, 2012; COD 7207550). The relaxed volume is 4.3% smaller. In the measured cell, the relaxed fractional coordinates put every atom but H within 0.10 Å of its measured place, and every H within 0.24 Å. A measured place of H is often rough, above all where it was found with X-rays, which hardly see H and put it too near the atom that it is bonded to."], "notes_on_the_results": {"notes": ["DFT reaches this structure both by itself and after a learned potential has taken the relaxation's first steps. No distortion of lower symmetry was looked for, except any that an order of spins or orbitals brings, so the crystal may be unstable against one.", "The strongest bonds, judged by their lengths, form separate C₈H₁₂O₃N₃S and H₂O groups and single Cl atoms, and the shortest contact between those is H–O at 1.71 Å. Between atoms other than H it is O–O at 2.72 Å.", "No moments survive from a start with parallel spins.", "The band gap is direct, at the zone-boundary point k = (0.5, 0, 0). The conduction bands are as low at a point near k = (0.38, 0, −0.17), to within 0.01 eV. Here k is in the reciprocal axes of the conventional cell."]}, "run_times": {"relaxation_and_ground_state": ["The learned potential PET-MAD, first guess at the structure, which DFT may not use (62 atoms): 34 s on 4 vCPUs (AMD EPYC).", "r²SCAN+rVV10 single point, 2 runs (62 atoms, spin-polarised): 31 s (16 k-points) and 45 s (18 k-points) on 16 vCPUs (Intel Xeon).", "r²SCAN+rVV10 relaxation, 4 runs (62 atoms): from 28 s (12 k-points, 11 steps) to 62 s (16 k-points, 13 steps) on 16 vCPUs (Intel Xeon), summing to 2.6 min.", "r²SCAN+rVV10 single point with band energies, 2 runs (62 atoms, 18 k-points): 42 s (bands at 15 k-points) and 61 s (bands at 56 k-points) on 16 vCPUs (Intel Xeon).", "Together these used 91 vCPU-minutes."]}}